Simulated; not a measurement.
{"molecule": "Zn(MeCp)2", "what": "The cross section and rate for the ionisation of bis(methylcyclopentadienyl)zinc by electrons, with its polarisability, in the gas", "formula": "C12H14Zn", "ligands": {"MeCp": "methylcyclopentadienyl"}, "about": "Each species is calculated as one molecule in vacuum, in its lowest form found. Molecules are chosen to fill series, and some have never been made.", "series": ["The ions of M(MeCp)2, in the gas", "The ions of ZnX2, in the gas"], "method": {"structure": "The lowest form found of the neutral, a singlet, from starts that the learned potential OrbMol-v2 proposed. It was relaxed in ωB97X-D3(BJ), in PySCF.", "cross_section": "The binary-encounter-Bethe (BEB) model of Kim and Rudd (Phys. Rev. A 50, 3954), a formula with no fitted constant, on the binding and kinetic energies of Hartree–Fock orbitals from PySCF 2.15.1. Those are in def2-TZVP. The level with the largest share (98%) of the orbital that ωB97X-D3(BJ)'s ion lacks is moved to ωB97M-V's vertical ionisation energy, as is any that lies above that, and the others keep Hartree–Fock's energies, which are often too deep. The rates depend strongly on those levels, so they're rougher than the peak. It's the total over all the ions that a collision gives, but leaves out excitation followed by autoionisation. Orbitals of like energies are listed together. Atoms beyond Ne have that basis uncontracted, and SBKJC core potentials, after Huo and Kim (Chem. Phys. Lett. 319, 576). Ionisation from those cores is left out.", "on_G₀W₀'s_levels": "The same sum, on ωB97X-D3(BJ)'s orbitals in that basis, with their binding energies from PySCF's G₀W₀ (density-fitted, by analytic continuation), and with no level moved. Each estimates a band of the photoelectron spectrum, without spin–orbit coupling, though beyond about 20 eV a real band often breaks up into satellites. Levels that DFT puts deeper than 40 eV only keep DFT's energies, and are marked so. A level's make-up is Löwdin's, in the free atoms' orbitals.", "dipole_and_polarisability": "ωB97M-V without its VV10 term, in PySCF, with all electrons in x2c-TZVPPall and diffuse functions. The polarisability is the electronic part alone, from the dipole in small static fields."}, "checks_against_measurements": ["On 13 measured peak cross sections of main-group molecules (etchants, CO2 and halides of Si, Ga, Ge and Sn), BEB on Hartree–Fock's levels is off by a mean of 1.54 Å² (20.6%), and it misses the limits that were set beforehand (20% in values, 50% in their differences, and 85% of those with the right sign). Its mean signed error is -9.8%, and its largest is 3.71 Å². Its differences between related molecules are 38% off, and 10 of the 11 that are clearly not zero have the right sign. On those 13, BEB on G₀W₀'s levels is off by 22.7%, and misses the limits too. On 7 more (alcohols, oxides of nitrogen and C2H2), which are too few to judge, the two are off by 12.5% and 20.6%, or 16.1% and 19.5% with a rough value for SiMe4.", "The rates, and the cross sections away from the peak, aren't checked.", "On 240 measured photoelectron bands up to 20 eV, of 50 small closed-shell molecules with no metal (matched in order), G₀W₀ is off by a mean of 0.24 eV (1.6%) and at most 1.0 eV, which passes the limit of 3% that was set beforehand. On 58 measured first bands of closed shells, many with heavy atoms, G₀W₀ is off by a mean of 0.15 eV (1.3%) and at most 0.5 eV, which passes the limit of 3% that was set beforehand. Radicals' aren't checked.", "On 16 measured polarisabilities (of hydrides, halides, three metallocenes and OsO4), ωB97M-V is off by a mean of 0.31 Å³ (3.6%), which passes the limit of 6% that was set beforehand, as do its trends. It had no case like this one, so this counts as unchecked."], "vertical_ionisation_energy_eV": {"ωB97M-V": 7.44, "PBE0-D3(BJ)": 7.27, "r²SCAN-D4": 7.12, "B2GP-PLYP-D3(BJ)": 7.46}, "Hartree–Fock_orbitals_[binding_eV,kinetic_eV,electrons]": [[7.5, 32.7, 2, "moved to the ionisation energy"], [8.4, 33.9, 2], [8.7, 32.0, 2], [9.0, 30.6, 2], [12.9, 33.1, 4], [13.5, 37.0, 4], [14.2, 33.1, 2], [14.2, 37.3, 4], [14.6, 28.4, 2], [14.9, 37.0, 4], [15.4, 27.3, 4], [15.7, 28.7, 2], [16.3, 24.6, 2], [17.8, 31.1, 2], [18.4, 41.6, 2], [18.9, 41.4, 2], [19.6, 46.2, 4], [20.2, 56.6, 2], [21.6, 278.7, 10], [24.1, 42.9, 2], [24.7, 47.5, 2], [25.3, 44.6, 2], [26.3, 46.2, 2], [27.5, 38.8, 4], [31.0, 38.2, 2], [32.2, 37.9, 2], [106.1, 151.1, 6], [158.4, 79.1, 2], [305.4, 435.9, 24]], "BEB_cross_section_Å²": {"8 eV": 0.146, "10 eV": 1.44, "12 eV": 3.03, "15 eV": 5.59, "20 eV": 11.5, "30 eV": 20.4, "50 eV": 28.0, "70 eV": 29.6, "100 eV": 28.9, "200 eV": 23.2, "500 eV": 13.9, "1000 eV": 8.52}, "its_peak": {"eV": 74, "Å²": 29.7}, "BEB_rate_coefficient_for_Maxwellian_electrons_m³_per_s": {"kT = 2 eV": {"value": 1.6e-15, "with_the_methods'_highest_and_lowest_ionisation_energies": [1.6e-15, 1.8e-15]}, "kT = 3 eV": {"value": 9.2e-15, "with_the_methods'_highest_and_lowest_ionisation_energies": [9.2e-15, 9.8e-15]}, "kT = 5 eV": {"value": 4.7e-14, "with_the_methods'_highest_and_lowest_ionisation_energies": [4.7e-14, 4.9e-14]}, "kT = 10 eV": {"value": 2.2e-13, "with_the_methods'_highest_and_lowest_ionisation_energies": [2.2e-13, 2.2e-13]}}, "on_G₀W₀'s_levels": {"G₀W₀_levels_[binding_eV,kinetic_eV,electrons,make-up]": [[7.6, 36.9, 2, "95% C 2p"], [8.3, 39.0, 2, "92% C 2p"], [8.5, 36.5, 2, "89% C 2p"], [8.8, 34.9, 2, "93% C 2p"], [11.9, 32.8, 2, "80% C 2p"], [11.9, 38.4, 2, "75% C 2p, 23% H 1s"], [12.2, 40.0, 2, "86% C 2p"], [12.5, 36.5, 2, "73% C 2p, 25% H 1s"], [12.9, 38.8, 6, "78% C 2p"], [13.5, 42.2, 4, "72% C 2p, 24% H 1s"], [13.6, 33.8, 2, "66% C 2p, 24% H 1s"], [14.2, 29.8, 4, "66% C 2p, 28% H 1s"], [14.6, 29.5, 2, "63% C 2p, 31% H 1s"], [14.8, 46.6, 2, "71% C 2p"], [16.0, 82.3, 2, "53% C 2p"], [16.0, 159.7, 2, "47% Zn 3d, 34% C 2p"], [16.4, 244.9, 4, "78% Zn 3d"], [16.4, 273.9, 2, "89% Zn 3d"], [16.5, 217.2, 2, "68% Zn 3d"], [17.0, 129.6, 2, "37% Zn 3d, 36% C 2p"], [17.2, 97.4, 2, "42% C 2p, 25% Zn 3d"], [17.7, 64.2, 4, "46% C 2p, 20% H 1s"], [18.1, 46.8, 2, "49% C 2p, 23% C 2s"], [20.9, 41.7, 2, "47% C 2s, 30% C 2p"], [21.5, 42.3, 4, "50% C 2s, 30% C 2p"], [22.5, 43.7, 2, "55% C 2s, 30% C 2p"], [23.6, 38.9, 4, "57% C 2s, 24% C 2p"], [26.0, 38.7, 2, "68% C 2s, 22% C 2p"], [27.0, 38.2, 2, "64% C 2s, 25% C 2p"], [90.5, 150.4, 6, "100% Zn 3p", "DFT's"], [137.7, 78.7, 2, "99% Zn 3s", "DFT's"], [279.5, 435.4, 24, "99% C 1s", "DFT's"]], "BEB_cross_section_Å²": {"8 eV": 0.0982, "10 eV": 1.36, "12 eV": 2.87, "15 eV": 6.36, "20 eV": 13.1, "30 eV": 22.9, "50 eV": 30.8, "70 eV": 32.6, "100 eV": 31.8, "200 eV": 25.7, "500 eV": 15.5, "1000 eV": 9.55}, "its_peak": {"eV": 74, "Å²": 32.6}, "BEB_rate_coefficient_for_Maxwellian_electrons_m³_per_s": {"kT = 2 eV": 1.6e-15, "kT = 3 eV": 9.8e-15, "kT = 5 eV": 5.2e-14, "kT = 10 eV": 2.4e-13}, "agreement": "Its first level, at 7.57 eV, is 2% above ωB97M-V's vertical ionisation energy. Its peak is 10% above that on Hartree–Fock's levels, and its rate at kT = 3 eV is 6% above theirs."}, "in_ωB97M-V": {"dipole_moment_D": 1.59, "mean_polarisability_Å³": 23.3}, "atoms_in_ωB97X-D3(BJ)_Å": "Zn 0.000 0.000 0.000; C 2.782 -1.586 -0.276; C 1.514 -2.104 -0.113; C 1.062 -3.109 0.910; C 0.648 -1.499 -1.142; C 1.543 -0.675 -1.976; C 2.802 -0.709 -1.420; H 3.636 -1.801 0.371; H 0.811 -4.074 0.438; H 0.163 -2.772 1.454; H 1.853 -3.295 1.653; H -0.199 -2.049 -1.570; H 1.235 -0.127 -2.869; H 3.671 -0.150 -1.771; C 0.630 1.705 1.269; C 0.337 0.642 2.177; C 1.311 -0.016 3.115; C -1.042 0.325 2.027; C -1.607 1.183 1.036; C -0.570 2.045 0.566; H 1.603 2.182 1.143; H 1.529 0.633 3.979; H 0.905 -0.963 3.500; H 2.263 -0.239 2.609; H -1.574 -0.452 2.579; H -2.648 1.196 0.712; H -0.678 2.838 -0.175", "run_times": ["ωB97X-D3(BJ) relaxations of a neutral species, with its vibrations, and its single points in four functionals and with spin–orbit coupling, and its ions at that structure, its Hartree–Fock orbitals and its dipole in small fields, in PySCF (27 atoms): 1,733 s on 16 vCPUs (AMD EPYC).", "ωB97X-D3(BJ) single points of a neutral and its cation, with the neutral's Hartree–Fock orbitals and G0W0 levels, in PySCF (27 atoms): 524 s on 16 vCPUs (AMD EPYC)."]}